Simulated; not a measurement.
{"formula": "CaSi7N10", "space_group": "Pc", "property": "relaxed structure and formation energy", "method": {"name": "r²SCAN", "program": "dft", "known_error": "On compounds other than oxides and halides in our tests, it missed measured formation enthalpies by 0.06 eV per atom and volumes by 1.6% on average. Its competing phases and elements may have used any of our builds. Put on one zero, their energies agreed within 0.13 meV per atom in nine of ten, but about one magnetic run in fifty ended in another state."}, "notes": ["A learned potential took the relaxation's first steps, and DFT finished it. No distortion of lower symmetry was looked for, except any that an order of spins or orbitals brings, so the crystal may be unstable against one.", "The hull is built from a list of measured and predicted phases of these elements, in the same method. Most of those were relaxed by a learned potential and then loosely by DFT, which in a few left the potential's cell as it was.", "A label such as Si1 counts that element's sites, in the structure's order.", "The formation energy is relative to fcc Ca, diamond Si and N₂ molecules.", "Our list of phases has no other structure of this formula, so none was compared.", "The relaxed crystal is itself among the listed phases, one from the Materials Project.", "The gap in r²SCAN is typically 20 to 30% too narrow, by our tests."], "values": {"formation_energy_eV_per_atom": -1.282, "energy_above_hull_meV_per_atom": 54, "cohesive_energy_eV_per_atom": 5.87, "band_gap_eV": 4.3, "gap_is_direct": false, "least_direct_gap_eV": 4.42, "density_g_per_cm3": 2.94, "volume_Å3_per_atom": 11.82, "magnetic_order": "none", "dimensions_of_bonding": 3, "is_polar": true, "nearest_neighbours_Å": {"Si–N": 1.66, "Ca–N": 2.41}, "neighbours": {"Ca": "6 N (5 at 2.41 to 2.88 and 1 at 3.25 Å) and 4 Si (2 at 3.14, 1 at 3.23 and 1 at 3.28 Å) [1 more N at 3.36 Å]", "Si1, Si2, Si4, Si6 and Si7": "4 N at 1.68 to 1.79 Å [SiN₄ tetrahedron, angles 103 to 117°]", "Si3 and Si5": "4 N at 1.66 to 1.77 Å and 1 Si at 2.51 Å [SiN₄, with angles of 89 to 123°]", "N1 and N4": "3 Si at 1.71 to 1.79 Å and 1 Ca at 2.58 to 2.61 Å", "N2": "2 Si at 1.67 and 1.68 Å (145° apart) and 2 Ca at 2.74 and 2.88 Å", "N3, N5, N6 and N8": "3 Si at 1.70 to 1.75 Å", "N7": "3 Si (1 at 1.71, 1 at 1.75 and 1 at 1.77 Å) and 1 Ca at 3.25 Å", "N9": "2 Si at 1.66 and 1.68 Å (139° apart) and 1 Ca at 2.41 Å", "N10": "3 Si (1 at 1.73, 1 at 1.74 and 1 at 1.76 Å)"}, "lowest_mixture_of_other_formulas": [{"formula": "Si3N4", "space_group": "P6_3/m", "share_of_atoms": 0.583, "formation_energy_eV_per_atom": -1.283, "structure_is_from": "the Materials Project"}, {"formula": "Ca2Si5N8", "space_group": "Cc", "share_of_atoms": 0.417, "formation_energy_eV_per_atom": -1.41, "structure_is_from": "the Materials Project"}], "energy_above_that_mixture_meV_per_atom": 54}, "structure": {"cell": {"a": 6.811, "b": 6.754, "c": 9.602, "beta": 105.55}, "sites": [["Ca", "2a", -0.0026, 0.0087, -0.0032], ["Si", "2a", 0.0594, 0.3735, 0.3113], ["Si", "2a", 0.246, 0.369, 0.63], ["Si", "2a", 0.3701, 0.0238, 0.2949], ["Si", "2a", 0.4254, 0.371, 0.9337], ["Si", "2a", 0.5564, 0.0251, 0.6047], ["Si", "2a", 0.6133, 0.3791, 0.238], ["Si", "2a", 0.7995, 0.3963, 0.5471], ["N", "2a", 0.0244, 0.3765, 0.4896], ["N", "2a", 0.1563, 0.1502, 0.288], ["N", "2a", 0.2079, 0.4214, 0.7975], ["N", "2a", 0.3408, 0.1339, 0.6449], ["N", "2a", 0.413, 0.4613, 0.098], ["N", "2a", 0.4565, 0.1182, 0.95], ["N", "2a", 0.5868, 0.1298, 0.2555], ["N", "2a", 0.6231, 0.4979, 0.397], ["N", "2a", 0.7522, 0.1641, 0.5928], ["N", "2a", 0.8312, 0.4229, 0.1831]], "relaxed_in": "r²SCAN", "before_relaxation": {"source": "a calculated one from the Materials Project", "space_group": "Pc", "cell": {"a": 6.86, "b": 6.808, "c": 9.673, "beta": 105.42}, "sites": [["Ca", "2a", 0, 0.0054, 0], ["Si", "2a", 0.0596, 0.3729, 0.3114], ["Si", "2a", 0.2465, 0.3696, 0.6302], ["Si", "2a", 0.3692, 0.0238, 0.2949], ["Si", "2a", 0.4257, 0.3711, 0.9336], ["Si", "2a", 0.5558, 0.025, 0.6041], ["Si", "2a", 0.6133, 0.379, 0.2379], ["Si", "2a", 0.7991, 0.396, 0.5471], ["N", "2a", 0.0249, 0.3762, 0.4901], ["N", "2a", 0.1544, 0.1487, 0.2879], ["N", "2a", 0.2084, 0.4223, 0.7977], ["N", "2a", 0.3406, 0.1341, 0.6451], ["N", "2a", 0.4139, 0.4617, 0.098], ["N", "2a", 0.4552, 0.1183, 0.9497], ["N", "2a", 0.5853, 0.1298, 0.2546], ["N", "2a", 0.6236, 0.4979, 0.397], ["N", "2a", 0.752, 0.1631, 0.5913], ["N", "2a", 0.8316, 0.4232, 0.1834]]}}, "notes_on_the_results": {"notes": ["Through its 6 N, Ca shares edges with 4 Si, and corners with 2 Ca (Ca–N–Ca 117°) and 7 Si. Through its 4 N, each Si shares edges with 0 to 1 Ca and 0 to 1 Si, and corners with 0 to 3 Ca and 5 to 8 Si (Si–N–Si 111 to 145°).", "No moments survive from a start with parallel spins.", "The band gap is indirect, from the zone-boundary point k = (0.5, 0, 0) to Γ. The least direct gap lies at Γ. Here k is in the reciprocal axes of the conventional cell."]}, "run_times": {"relaxation_and_ground_state": ["The learned potential PET-MAD, first guess at the structure, which DFT may not use (36 atoms): 21 s on 4 vCPUs (AMD EPYC).", "r²SCAN single point, 2 runs (36 atoms): 13 s (24 k-points, spin-polarised) and 23 s (90 k-points) on 16 vCPUs (AMD EPYC).", "r²SCAN relaxation (36 atoms, 24 k-points, 7 steps): 22 s on 16 vCPUs (AMD EPYC).", "r²SCAN single point with band energies, 3 runs (36 atoms, 24 k-points): from 12 s (bands at 10 k-points) to 26 s (bands at 65 k-points) on 16 vCPUs (AMD EPYC), summing to 59 s.", "Together these used 33 vCPU-minutes."]}}